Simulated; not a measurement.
{"formula": "Ca5SnS6", "space_group": "C2/m", "property": "Mössbauer parameters", "of": {"nucleus": "119Sn"}, "method": {"name": "r²SCAN", "program": "dft", "known_error": "In our tests its isomer shifts missed 27 measured ones by 0.12 mm/s on average, and its splittings were typically a quarter off, and too large for tin(II)."}, "notes": ["The parameters are for atoms at rest. Velocities are for the γ ray of 23.87 keV. The splitting has the sign of eQVzz, for the excited level's tabulated quadrupole moment Q of −132 mb (Stone, IAEA, INDC(NDS)-0833, 2021).", "The isomer shift is against CaSnO₃ or SnO₂, from the density at the nucleus by a straight line that is fitted to the measured shifts of 27 sites. How well it ranks similar crystals hasn't been tested.", "Spin–orbit coupling is left out, which can move the gradients at and beside Sn. In our tests it moved some heavy elements' by next to nothing, and Bi's in Bi₂Se₃ by over half.", "The remaining notes are on the crystal's structure and ground state.", "The gap in r²SCAN is typically 20 to 30% too narrow, by our tests."], "structure": {"cell": {"a": 7.02, "b": 12.158, "c": 7.015, "beta": 109.49}, "sites": [["Ca", "2a", 0, 0, 0], ["Ca", "4g", 0, 0.3351, 0], ["Ca", "4h", 0, 0.1672, 0.5], ["Sn", "2d", 0, 0.5, 0.5], ["S", "4i", 0.2454, 0, 0.7534], ["S", "8j", 0.2462, 0.1694, 0.247]], "relaxed_in": "r²SCAN", "starting_structure": "a calculated one from the Alexandria database"}, "values": {"sites": {"Sn": {"isomer_shift_mm_per_s": 4.14, "quadrupole_splitting_mm_per_s": -0.03, "Vzz_1e21_V_per_m2": 0.41, "asymmetry": 0.01, "Vzz_axis": "towards a neighbouring S"}}}, "ground_state": {"method": "r²SCAN", "program": "dft", "energy_above_hull_meV_per_atom": 33, "magnetic_order": "none"}, "notes_on_the_results": {"notes": ["By Löwdin's projections, Sn's valence shell holds 1.91 s and 1.57 p electrons, of which the p orbital along the axis of Vzz holds 0.52 electrons, and the two across it 0.53 each on average. These counts move charge from anions to cations, so they compare only between sites with like neighbours, and to about 0.03 electron. In our tests an imbalance of under 0.2 electron followed the gradient poorly. In a few test crystals an s electron was worth about +3.6 mm/s of shift, and a p electron −0.4."]}, "run_times": {"this_property": ["r²SCAN single point with electric field gradients (12 atoms, 135 k-points): 19 s on 4 vCPUs (AMD EPYC).", "r²SCAN single point (12 atoms, 135 k-points): 23 s on 4 vCPUs (AMD EPYC).", "Together these used 2.8 vCPU-minutes."]}}